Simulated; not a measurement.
{"formula": "Pb3O2I2", "space_group": "Pnma", "property": "spin–orbit splittings at the band edges", "method": {"name": "r²SCAN with spin–orbit coupling", "program": "dft", "known_error": "In our tests on 11 semiconductors with no atom heavier than tellurium, r²SCAN's split-off energies were typically 5% under the measured ones (in Carrier and Wei, arXiv:cond-mat/0403409), while its gaps are usually too narrow, and its spin splittings have had only one test against measurement (Sakano et al., arXiv:1205.3005)."}, "notes": ["The bands, and so the gap, were made self-consistent with spin–orbit coupling, with no atom moved.", "The crystal has an inversion, which with time reversal keeps every level twofold, so no band's spins are split.", "The ground state's gap with the coupling is from another run, whose band edges were sought in another way.", "Coordinates of k are in the reciprocal axes of the conventional cell.", "The remaining notes are on the crystal's structure and ground state.", "The gap in r²SCAN+rVV10 is typically 20 to 30% too narrow, by our tests.", "With spin–orbit coupling a gap in r²SCAN+rVV10 is usually too narrow, so it needn't be nearer the real one than the gap without."], "caution": "The crystal's structure or ground state is in some doubt; see the notes after the results.", "structure": {"cell": {"a": 17.883, "b": 5.954, "c": 7.481}, "sites": [["Pb", "4c", 0.0279, 0.25, 0.1505], ["Pb", "4c", 0.108, 0.25, 0.7095], ["Pb", "4c", 0.3396, 0.25, 0.5253], ["O", "8d", 0.0742, 0.5001, 0.9171], ["I", "4c", 0.2406, 0.25, 0.169], ["I", "4c", 0.4353, 0.25, 0.9078]], "relaxed_in": "r²SCAN+rVV10", "starting_structure": "a measured one from the Crystallography Open Database"}, "values": {"r²SCAN_gap_without_the_coupling_eV": 2.51, "r²SCAN_gap_with_the_coupling_eV": 2.13, "valence_top_at": "zone-boundary point k = (0, 0.5, 0)", "conduction_bottom_at": "near k = (0.33, 0, 0)", "valence_spin_splitting_meV": 0, "valence_spin_splitting_coefficient_α_eV_Å": 0, "conduction_spin_splitting_meV": 0, "conduction_spin_splitting_coefficient_α_eV_Å": 0}, "ground_state": {"method": "r²SCAN+rVV10", "program": "dft", "energy_above_hull_meV_per_atom": 0, "magnetic_order": "none"}, "notes_on_the_results": {"notes": ["Without the coupling, neither edge is a threefold level that lies clear of the other bands, so no split-off energy is given.", "The remaining notes are on the crystal's structure and ground state.", "The ground state's band edges weren't searched for again with spin–orbit coupling, so its gap with that may be too wide."]}, "run_times": {"this_property": ["r²SCAN single point (28 atoms, 12 k-points): 19 s on 4 vCPUs (AMD EPYC).", "r²SCAN single point (28 atoms, 60 k-points): 19 s on 16 vCPUs (AMD EPYC).", "r²SCAN single point with band energies, 2 runs (28 atoms, 12 k-points): 13 s (bands at 8 k-points) and 21 s (bands at 33 k-points) on 16 vCPUs (AMD EPYC).", "r²SCAN+SOC single point with band energies (28 atoms, 12 k-points, with a search for the band edges over many further k-points): 33 s on 16 vCPUs (AMD EPYC).", "Together these used 24 vCPU-minutes."]}}